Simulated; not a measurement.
{"formula": "CuCrHfS4", "space_group": "Imma", "property": "infrared spectrum", "method": {"name": "r²SCAN, from the harmonic vibrations at Γ and the Born charges, with those charges from Berry phases, and with the electronic permittivity in PBEsol+U (U = 2.8 eV on Cr)", "program": "dft", "known_error": "In our tests of r²SCAN on 200 measured infrared and Raman lines of 41 crystals, half of the frequencies were within 1.6% and nine in ten within 7%, soft ones worst, but no intensity was compared with a measurement; none of those tests was on a magnet."}, "notes": ["By symmetry, the optical modes are 5Ag + 2B1g + 4B2g + 4B3g, seen in Raman spectra alone; 8B1u + 6B2u + 6B3u, seen in infrared spectra alone; and 4Au, seen in neither.", "Only a few kinds of bond are examined in naming a mode's motion, so it may also stretch others.", "The lines are at their harmonic, transverse frequencies. Stability away from Γ wasn't calculated. Intensities are areas, averaged over directions and for a mole of the formula as it's written. A relative one has the largest as 100, and is null where symmetry forbids the line. Brackets give the direction of the field that is absorbed. Only the main shares of the kinetic energy are given.", "The values leave out spin–orbit coupling.", "The remaining notes are on the crystal's structure and ground state.", "r²SCAN can choose the wrong magnetic order, or give one to a crystal that really has none."], "caution": "Some of these results are doubtful; see the notes after them.", "structure": {"cell": {"a": 7.211, "b": 7.183, "c": 10.086}, "sites": [["Cu", "4e", 0, 0.25, 0.6201], ["Cr", "4a", 0, 0, 0], ["Hf", "4c", 0.25, 0.25, 0.25], ["S", "8h", 0, 0.0028, 0.2425], ["S", "8i", 0.2301, 0.25, 0.9995]], "relaxed_in": "r²SCAN", "starting_structure": "a calculated one from the Materials Project"}, "values": {"infrared_active_lines": 20, "strongest_line_cm-1": null}, "ground_state": {"method": "r²SCAN", "program": "dft", "energy_above_hull_meV_per_atom": 0, "magnetic_order": "antiferromagnetic"}, "notes_on_the_results": {"notes": ["HSE06 gave no electronic permittivity. The response to a field didn't converge with the k-points of our usual mesh, and no finer one was run. So PBEsol stood in for HSE06, with a U of 2.8 eV on Cr. In our tests PBEsol+U's value was 8 to 34% above HSE06's in seven magnets, and 81% in one with a narrow gap, so it doesn't compare well with another crystal's in HSE06. In PBEsol+U the least direct gap is only 0.26 eV, under our limit of 0.3 eV, below which the response to a field may not be converged. So the spectrum's numbers are only as calculated, and none but the number of lines counts as a value.", "The second strongest line, at 279 cm⁻¹, is 91% as strong as the strongest, so a small error could make them change places.", "The Born charges, as means over directions and each element's atoms, are 0.72 for Cu, 1.99 for Cr, 5.80 for Hf and −2.13 for S. A line's dipole needn't follow from the mean Born charges, since their principal values run from 1.22 to 3.21 for Cr, from 4.29 to 8.21 for Hf and from −3.01 to −1.21 for S.", "The remaining notes are on the crystal's structure and ground state.", "Without a U, the gap in r²SCAN of a compound with moments on an open d shell can be several times too narrow."]}, "run_times": {"this_property": ["r²SCAN finite-difference Γ-point phonons with their ground state (28 atoms, 72 k-points, spin-polarised): 19 min on 16 vCPUs (AMD EPYC).", "r²SCAN single point with Berry-phase polarisation, 16 runs (28 atoms, 120 k-points, spin-polarised): 39 s to 2.0 min each on 16 vCPUs (AMD EPYC), summing to 24 min.", "HSE06 single point (28 atoms, 3×3×3 k-mesh, spin-polarised): 1.8 min on 16 vCPUs (AMD EPYC).", "HSE06 DFPT permittivity and Born charges with their ground state (28 atoms, 3×3×3 k-mesh, spin-polarised): 2.4 h on 32 vCPUs (AMD EPYC).", "PBEsol+U single point, 6 runs (28 atoms, 24 k-points, spin-polarised): 28 to 49 s each on 4 vCPUs (AMD EPYC), summing to 3.6 min.", "PBEsol+U single point (28 atoms, 72 k-points, spin-polarised): 22 s on 16 vCPUs (AMD EPYC).", "PBEsol+U search for the lowest filling of the orbitals (28 atoms, 4 k-points, spin-polarised, light settings): 15 s on 4 vCPUs (AMD EPYC).", "PBEsol+U single point with band energies, 2 runs (28 atoms, 72 k-points, spin-polarised): 23 s (bands at 10 k-points) and 51 s (bands at 70 k-points) on 16 vCPUs (AMD EPYC).", "PBEsol+U DFPT permittivity and Born charges with their ground state (28 atoms, 72 k-points, 320-point k-mesh for the density and further k-points of its own for the field's response, spin-polarised): 9.6 min on 32 vCPUs (Intel Xeon).", "Together these used 94 vCPU-hours."]}}